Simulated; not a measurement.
{"formula": "BaLaB12", "space_group": "P4/mmm", "property": "electric field gradients and quadrupole couplings", "method": {"name": "r²SCAN", "program": "dft", "known_error": "In our tests on 74 crystals, 83 quadrupole couplings of various elements lay typically 10% from the measured ones, and within 25% four times in five, though small ones can be far off."}, "notes": ["The gradients are for atoms at rest. Vzz is the tensor's principal value of largest size. A coupling is the size of eQVzz/h, for the isotope's tabulated quadrupole moment Q (Stone, IAEA, INDC(NDS)-0833, 2021). A site's number counts its element's sites in the structure's order."], "caution": "Some of these results are doubtful; see the notes after them.", "structure": {"cell": {"a": 4.203, "c": 8.418}, "sites": [["Ba", "1a", 0, 0, 0], ["La", "1b", 0, 0, 0.5], ["B", "2h", 0.5, 0.5, 0.1036], ["B", "2h", 0.5, 0.5, 0.4008], ["B", "8t", 0.2023, 0.5, 0.2538]], "relaxed_in": "r²SCAN", "starting_structure": "a calculated one from the Materials Project"}, "values": {"sites": {"Ba": {"Vzz_1e21_V_per_m2": 0.05, "asymmetry": 0.0, "isotope": "137Ba", "quadrupole_coupling_size_MHz": 0.289, "highest_NQR_line_MHz": 0.145}, "La": {"Vzz_1e21_V_per_m2": null}, "B1": {"Vzz_1e21_V_per_m2": -0.88, "asymmetry": 0.0, "Vzz_axis": "along c (towards a neighbouring B)", "isotope": "11B", "quadrupole_coupling_size_MHz": 0.865, "highest_NQR_line_MHz": 0.432}, "B2": {"Vzz_1e21_V_per_m2": -1.06, "asymmetry": 0.0, "Vzz_axis": "along c (towards a neighbouring B)", "isotope": "11B", "quadrupole_coupling_size_MHz": 1.04, "highest_NQR_line_MHz": 0.52}, "B3": {"Vzz_1e21_V_per_m2": -0.98, "asymmetry": 0.01, "Vzz_axis": "at right angles to c (towards a neighbouring B)", "isotope": "11B", "quadrupole_coupling_size_MHz": 0.964, "highest_NQR_line_MHz": 0.482}}}, "ground_state": {"method": "r²SCAN", "program": "dft", "energy_above_hull_meV_per_atom": 0, "magnetic_order": "none"}, "notes_on_the_results": {"notes": ["In 10²¹ V/m², Vzz comes out as −0.18 (asymmetry 0.00) at La. That isn't given as a value, since it changes much with the k-points.", "By Löwdin's projections, B1's p orbital along the axis of Vzz holds 0.89 electrons, and the two across it 0.76 each on average; B2's p orbital along the axis of Vzz holds 0.92 electrons, and the two across it 0.79 each on average; B3's p orbital along the axis of Vzz holds 0.91 electrons, and the two across it 0.78 each on average. These counts move charge from anions to cations, so they compare only between sites with like neighbours, and to about 0.03 electron. In our tests an imbalance of under 0.2 electron followed the gradient poorly.", "At Ba, a coarser mesh of k-points may change the gradient by up to a quarter, or by 0.04 × 10²¹ V/m² where it is small."]}, "run_times": {"this_property": ["r²SCAN single point with electric field gradients (14 atoms, 1,210 k-points): 7 s on 16 vCPUs (AMD EPYC).", "r²SCAN single point with electric field gradients (14 atoms, 576 k-points): 10 s on 4 vCPUs (AMD EPYC).", "r²SCAN single point (14 atoms, 576 k-points): 15 s on 4 vCPUs (AMD EPYC).", "Together these used 3.5 vCPU-minutes."]}}